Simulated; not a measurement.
{"reaction": "AsH2(NEtMe) → AsH + HNEtMe", "what": "Reductive elimination of H–NEtMe from (ethylmethylamino)arsine, in the gas", "ligands": {"NEtMe": "ethylmethylamido"}, "about": "Each species is calculated as one uncharged molecule in vacuum, in its lowest form found, whatever its form in a real solid, liquid or vapour. Molecules are chosen to fill series, and some have never been made.", "series": ["Reductive elimination of H–NEtMe from MH2(NEtMe), in the gas", "Reductive elimination of H–X from AsH2X, in the gas"], "method": {"program": "The DFT code, in Gaussian basis sets, with all electrons and scalar relativity (X2C).", "structures": "Shapes, conformers and spins were searched with the learned potential OrbMol-v2. The lowest few of each spin were then relaxed in PBE0-D3(BJ), which also gave the harmonic vibrations. That used x2c-TZVPPall on C and H, and the energies' basis on other atoms.", "energies": "Single points on those structures, each with a search for lower electronic states, in x2c-TZVPPall (quadruple zeta from K on) with added diffuse functions, and with no counterpoise correction. Open shells are unrestricted, and so is a singlet where that lowers it. Each species has the spin that is lowest in ωB97M-V, which is the main method. ωB97M(2) is a double hybrid.", "CCSD(T)": "On restricted Hartree–Fock orbitals, in x2c-TZVPPall, plus MP2's change on going to x2c-QZVPPall with added diffuse functions. Hf to Hg instead have cc-pwCVTZ-PP and cc-pwCVQZ-PP, with core potentials. The valence is correlated, with any shells just under it, and the rest is frozen. It isn't extrapolated to a complete basis.", "thermal_terms": "An ideal gas at 1 bar, of rigid rotors with PBE0-D3(BJ)'s unscaled harmonic vibrations. The entropy of modes under about 100 cm⁻¹ is damped by Grimme's formula. Only one conformer counts, so entropies and free energies of floppy molecules are rough. All the methods share these terms, and the spin–orbit shift.", "charges_and_bond_orders": "Intrinsic charges and spin populations come from the DFT code's own form of intrinsic atomic orbitals, and bond orders are Wiberg–Mayer indices in similar orbitals.", "spin_orbit_coupling": "Only degenerate radicals' first-order lowering is counted, from their PBE0 orbitals, or for a free atom from the DFT code's built-in PBE atom."}, "check_against_measurements": "This reaction counts as unchecked, as the check had too few cases like it. On 16 measured enthalpies of reductive elimination (of H2, CH4, SiH4 or a halogen, mostly from groups 13 and 14), ωB97M-V is off by a mean of 11 kJ/mol (3.7%), and passes the marks that were set beforehand.", "check_of_the_search": "Of 139 random reactions that were searched again, with 2.5 times the effort and other random starts, 0 of 263 species and 2 of 32 saddles came out over 4 kJ/mol lower. The largest fall in a barrier was 41 kJ/mol (13%). The reaction enthalpies moved by a mean of 0.1 kJ/mol (0.04%). That leaves out 1 whose repeat hadn't ended.", "products_less_reactants": {"enthalpy_at_298_K_kJ_per_mol": {"ωB97M-V": 119.3, "PBE0-D3(BJ)": 122.8, "r²SCAN-D4": 121.3, "ωB97M(2)": 128.8, "CCSD(T)": 120.3}, "agreement": "The 5 values agree on its sign. They span 10 kJ/mol, or 8% of ωB97M-V's.", "its_parts_kJ_per_mol": {"ωB97M-V electronic energy": 116.8, "spin–orbit shift": -0.7, "PBE0-D3(BJ) zero-point energy": -1.1, "heating to 298 K": 4.3}, "PBE0-D3(BJ)_entropy_at_298_K_J_per_mol_K": 156, "ωB97M-V_Gibbs_energy_at_1_bar_kJ_per_mol": {"298 K": 73, "500 K": 41, "700 K": 10}, "D3(BJ)_dispersion's_part_of_PBE0's_value_kJ_per_mol": 12.2}, "barrier": {"path": "One step, in the reactant's spin, in which a hydrogen moves from the centre to the ligand, which leaves. No other mechanism was searched, and one may be faster. No saddle in the product's spin was searched, nor the crossing to it, so the real rate may be higher or lower by powers of ten.", "search": "It's the lowest found in 24 tries with the learned potential OrbMol-v2, refined in PBE0-D3(BJ). Only the potential's own saddle, which lies close by, was followed downhill to both sides.", "check_against_measurements": "This reaction counts as unchecked, as the check had too few cases like it. A check on 9 measured activation energies (of β-hydride elimination from alkyls of B, Al and Ga, and of the decay of SiH4, Si2H6 and GeH4) missed its marks, as only 5 gave a saddle in PBE0. With ωB97M-V added for such saddles, 9 of the same cases give one, and ωB97M-V is off by a mean of 10 kJ/mol (6.3%), and most on Si2H6, whose saddle lies under its products. Its changes between like molecules are 83% off, and too few are clear for a verdict.", "notes": ["The saddle is a singlet, and leads to products of that spin or to their complex. Reaching the triplet product needs a change of spin, and a saddle in that spin may lie lower."], "from_the_separate_reactants_to_the_saddle_without_tunnelling": {"enthalpy_at_298_K_kJ_per_mol": {"ωB97M-V": 175.7, "PBE0-D3(BJ)": 166.2, "r²SCAN-D4": 160.1, "ωB97M(2)": 174.1, "CCSD(T)": 169.6}, "agreement": "The 5 values agree on its sign. They span 16 kJ/mol, or 9% of ωB97M-V's.", "its_parts_kJ_per_mol": {"ωB97M-V electronic energy": 181.9, "spin–orbit shift": 0.0, "PBE0-D3(BJ) zero-point energy": -5.9, "heating to 298 K": -0.3}, "PBE0-D3(BJ)_entropy_at_298_K_J_per_mol_K": -1, "ωB97M-V_Gibbs_energy_at_1_bar_kJ_per_mol": {"298 K": 176, "500 K": 176, "700 K": 177}, "D3(BJ)_dispersion's_part_of_PBE0's_value_kJ_per_mol": 0.8}, "saddle_in_PBE0-D3(BJ)": {"imaginary_wavenumber_cm⁻¹": 1492, "breaking": [{"bond": "As–H", "length_Å": 1.638, "order": 0.63}, {"bond": "As–N", "length_Å": 2.022, "order": 0.88}], "forming": [{"bond": "N–H", "length_Å": 1.404, "order": 0.31}], "moving_hydrogen's_intrinsic_charge_e": 0.18, "centre's_intrinsic_charge_e": -0.02, "atoms_Å": "As 0.000 0.000 0.000; H -0.437 0.243 -1.439; H -1.554 0.280 0.436; C -1.653 2.777 2.727; C -0.676 1.884 1.988; N -1.082 1.588 0.631; C -1.110 2.694 -0.290; H -2.653 2.340 2.724; H -1.714 3.772 2.284; H -1.334 2.899 3.763; H -0.594 0.926 2.515; H 0.334 2.326 1.991; H -0.102 3.101 -0.459; H -1.506 2.361 -1.249; H -1.761 3.490 0.083"}}, "rates": {"method": "Transition-state theory for this one path, with no tunnelling or recrossing. It's capped where the step or its reverse would outrun the collisions of hard spheres 5 Å across. No saddle in the product's spin was searched, nor the crossing to it, so the real rate may be higher or lower by powers of ten. It's the forward rate alone, in the high-pressure limit, so a small molecule at a reactor's pressure can be far slower, and a surface far faster. The rates aren't checked against measurements, and an error of 10 kJ/mol changes one 8-fold at 300 °C. The methods share their entropies, whose error can be tenfold too, and isn't in the spread.", "200 °C": {"log10_of_the_rate_per_s": {"ωB97M-V": -6.5, "PBE0-D3(BJ)": -5.4, "r²SCAN-D4": -4.7, "ωB97M(2)": -6.3, "CCSD(T)": -5.8}, "spread_across_methods_in_powers_of_ten": 1.7, "in_ωB97M-V": {"set_by": "the saddle", "ΔH_kJ_per_mol": 175, "log10_of_the_prefactor_of_exp(−ΔH/RT)_per_s": 12.9}}, "300 °C": {"log10_of_the_rate_per_s": {"ωB97M-V": -3.0, "PBE0-D3(BJ)": -2.1, "r²SCAN-D4": -1.6, "ωB97M(2)": -2.9, "CCSD(T)": -2.4}, "spread_across_methods_in_powers_of_ten": 1.4, "in_ωB97M-V": {"set_by": "the saddle", "ΔH_kJ_per_mol": 174, "log10_of_the_prefactor_of_exp(−ΔH/RT)_per_s": 12.9}}, "400 °C": {"log10_of_the_rate_per_s": {"ωB97M-V": -0.6, "PBE0-D3(BJ)": 0.2, "r²SCAN-D4": 0.6, "ωB97M(2)": -0.4, "CCSD(T)": -0.1}, "spread_across_methods_in_powers_of_ten": 1.2, "in_ωB97M-V": {"set_by": "the saddle", "ΔH_kJ_per_mol": 174, "log10_of_the_prefactor_of_exp(−ΔH/RT)_per_s": 12.9}}}, "species": [{"species": "AsH2(NEtMe)", "name": "(ethylmethylamino)arsine", "formula": "C3H10AsN", "spin": "singlet", "starts_relaxed": {"by the learned potential": 32, "by DFT, until clearly higher": 3}, "in_PBE0-D3(BJ)": {"bonds_to_the_centre": [{"ligand": "H", "count": 1, "distances_Å": {"As–H": 1.521}, "bond_order": 0.97, "relaxed_force_constant_N_per_m": 277, "ligand's_intrinsic_charge_e": -0.03}, {"ligand": "H", "count": 1, "distances_Å": {"As–H": 1.54}, "bond_order": 0.94, "relaxed_force_constant_N_per_m": 248, "ligand's_intrinsic_charge_e": -0.07}, {"ligand": "NEtMe", "count": 1, "distances_Å": {"As–N": 1.846}, "bond_order": 0.93, "relaxed_force_constant_N_per_m": 293, "ligand's_intrinsic_charge_e": -0.25}], "angles_degrees": {"H–As–H": [91], "H–As–N": [95, 100]}, "centre's_charge_e": {"intrinsic": 0.35, "Bader": 1.05}, "dipole_moment_D": 0.94, "highest_filled_level_eV": -6.36, "orbital_gap_eV": 6.06, "zero_point_energy_kJ_per_mol": 331.8, "entropy_at_298_K_J_per_mol_K": 361, "strongest_harmonic_infrared_bands_[cm⁻¹,km/mol]": [[788, 58], [2075, 160], [2180, 122], [2973, 63], [3050, 56]], "atoms_Å": "As 0.000 0.000 0.000; H -1.089 0.830 -0.663; H 0.443 1.217 0.833; C 3.406 -0.277 -0.305; C 2.345 -0.722 -1.302; N 1.177 0.134 -1.416; C 1.449 1.455 -1.928; H 3.809 0.706 -0.557; H 4.238 -0.983 -0.292; H 2.998 -0.224 0.708; H 2.792 -0.799 -2.300; H 1.999 -1.726 -1.040; H 2.064 1.377 -2.831; H 1.972 2.112 -1.217; H 0.513 1.945 -2.200"}}, {"species": "AsH", "name": "arsenic monohydride", "formula": "HAs", "spin": "triplet", "⟨S²⟩_in_ωB97M-V": 2.004, "spins_tried": ["singlet", "triplet"], "starts_relaxed": {"by the learned potential": 18, "by DFT, until clearly higher": 2}, "in_PBE0-D3(BJ)": {"bonds_to_the_centre": [{"ligand": "H", "count": 1, "distances_Å": {"As–H": 1.528}, "bond_order": 1.0, "relaxed_force_constant_N_per_m": 274, "ligand's_intrinsic_charge_e": -0.01}], "centre's_charge_e": {"intrinsic": 0.01, "Bader": 0.28}, "centre's_intrinsic_spin_population": 2.05, "dipole_moment_D": 0.14, "highest_filled_level_eV": -6.99, "orbital_gap_eV": 4.14, "zero_point_energy_kJ_per_mol": 12.9, "entropy_at_298_K_J_per_mol_K": 208, "strongest_harmonic_infrared_bands_[cm⁻¹,km/mol]": [[2162, 119]], "atoms_Å": "As 0.000 0.000 0.000; H -1.428 -0.419 0.349"}}, {"species": "HNEtMe", "name": "ethylmethylamine", "formula": "C3H9N", "smiles": "CCNC", "spin": "singlet"}], "run_times": ["search over shapes, conformers and spins, with the learned potential OrbMol-v2, 3 runs (2 to 15 atoms): 13 to 73 s each on 4 vCPUs (AMD EPYC).", "PBE0-D3(BJ) relaxations and vibrations, in the DFT code, 3 runs (2 to 15 atoms): 11 to 150 s each on 4 vCPUs (AMD EPYC).", "single points in four functionals, with PBE0's charges and bond orders, in the DFT code, 4 runs (2 to 15 atoms): 10 to 135 s each on 4 vCPUs (AMD EPYC).", "CCSD(T) in a triple-zeta basis, and MP2 in a quadruple-zeta one, in the DFT code, 2 runs (15 atoms): 78 to 87 s each on 16 vCPUs (AMD EPYC).", "CCSD(T) in a triple-zeta basis, and MP2 in a quadruple-zeta one, in the DFT code (2 atoms): 4 s on 4 vCPUs (AMD EPYC).", "CCSD(T) in a triple-zeta basis, and MP2 in a quadruple-zeta one, in the DFT code (13 atoms): 26 s on 8 vCPUs (AMD EPYC).", "search for the saddle point, with the learned potential OrbMol-v2 (15 atoms): 199 s on 4 vCPUs (AMD EPYC).", "PBE0-D3(BJ) saddle search and vibrations, in the DFT code (15 atoms): 121 s on 4 vCPUs (AMD EPYC)."]}